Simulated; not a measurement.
{"molecule": "Cu(OH)(iPr-amd)", "what": "The cross section and rate for the ionisation of (N,N'-diisopropylacetamidinato)(hydroxo)copper by electrons, with its polarisability, in the gas", "formula": "C8H18CuN2O", "ligands": {"OH": "hydroxo", "iPr-amd": "N,N'-diisopropylacetamidinato"}, "about": "Each species is calculated as one molecule in vacuum, in its lowest form found. Molecules are chosen to fill series, and some have never been made.", "series": ["The ions of M(OH)(iPr-amd), in the gas", "The ions of Cu(OH)X, in the gas"], "method": {"structure": "The lowest form found of the neutral, a doublet, from starts that the learned potential OrbMol-v2 proposed. It was relaxed in ωB97X-D3(BJ), in PySCF.", "cross_section": "The binary-encounter-Bethe (BEB) model of Kim and Rudd (Phys. Rev. A 50, 3954), a formula with no fitted constant, on the binding and kinetic energies of Hartree–Fock orbitals from PySCF 2.15.1. Those are in def2-TZVP. The level with the largest share (97%) of the orbital that ωB97X-D3(BJ)'s ion lacks is moved to ωB97M-V's vertical ionisation energy, as is any that lies above that, and the others keep Hartree–Fock's energies, which are often too deep. The rates depend strongly on those levels, so they're rougher than the peak. It's the total over all the ions that a collision gives, but leaves out excitation followed by autoionisation. Orbitals of like energies are listed together. Atoms beyond Ne have that basis uncontracted, and SBKJC core potentials, after Huo and Kim (Chem. Phys. Lett. 319, 576). Ionisation from those cores is left out.", "on_G₀W₀'s_levels": "The same sum, on ωB97X-D3(BJ)'s orbitals in that basis, with their binding energies from PySCF's G₀W₀ (density-fitted, by analytic continuation), and with no level moved. Each estimates a band of the photoelectron spectrum, without spin–orbit coupling, though beyond about 20 eV a real band often breaks up into satellites. Levels that DFT puts deeper than 40 eV only keep DFT's energies, and are marked so. A level's make-up is Löwdin's, in the free atoms' orbitals. Each spin has levels of its own, which only roughly stand for the ion's multiplets.", "dipole_and_polarisability": "ωB97M-V without its VV10 term, in PySCF, with all electrons in x2c-TZVPPall and diffuse functions. The polarisability is the electronic part alone, from the dipole in small static fields."}, "checks_against_measurements": ["On 1 measured peak cross section of a transition metal's compound, BEB on Hartree–Fock's levels is off by 0.30 Å² (2.0%), but that is too few to judge. BEB on G₀W₀'s levels is off by 9.7%.", "The rates, and the cross sections away from the peak, aren't checked.", "On 23 measured first photoelectron bands of transition metals' compounds (mostly closed shells), G₀W₀ is off by a mean of 0.25 eV (2.6%) and at most 0.7 eV, which passes the limit of 5% that was set beforehand. Their deeper levels aren't checked.", "On 16 measured polarisabilities (of hydrides, halides, three metallocenes and OsO4), ωB97M-V is off by a mean of 0.31 Å³ (3.6%), which passes the limit of 6% that was set beforehand, as do its trends. It had no case like this one, so this counts as unchecked."], "vertical_ionisation_energy_eV": {"ωB97M-V": 7.53, "PBE0-D3(BJ)": 7.36, "r²SCAN-D4": 7.21, "B2GP-PLYP-D3(BJ)": 7.64}, "Hartree–Fock_orbitals_[binding_eV,kinetic_eV,electrons]": [[8.7, 49.0, 2, "moved to the ionisation energy"], [11.0, 68.4, 1], [11.5, 57.0, 3], [11.8, 47.2, 1], [12.1, 50.7, 1], [12.3, 42.9, 2], [12.4, 53.9, 2], [13.1, 38.4, 2], [13.4, 33.6, 4], [13.7, 34.9, 2], [14.0, 35.8, 2], [14.6, 29.4, 6], [15.1, 90.9, 1], [15.3, 43.8, 1], [15.4, 33.8, 3], [15.4, 76.6, 1], [15.8, 28.3, 2], [16.3, 29.0, 2], [16.6, 28.4, 1], [16.7, 34.5, 2], [16.8, 71.2, 1], [17.1, 164.4, 1], [17.7, 66.0, 1], [17.7, 252.9, 1], [17.9, 101.6, 1], [18.3, 202.3, 1], [18.4, 60.0, 1], [18.5, 50.7, 1], [18.7, 187.5, 1], [19.0, 268.6, 1], [19.4, 205.8, 1], [19.4, 246.8, 1], [19.7, 47.8, 1], [19.8, 83.5, 1], [20.0, 216.0, 1], [20.9, 79.7, 1], [21.0, 38.7, 1], [22.0, 214.7, 1], [22.9, 42.5, 2], [25.3, 35.0, 4], [27.2, 37.5, 2], [27.2, 43.1, 2], [29.0, 37.8, 2], [31.7, 47.0, 2], [33.6, 73.3, 2], [34.7, 48.9, 2], [94.2, 138.2, 2], [96.6, 138.3, 2], [99.4, 139.7, 2], [144.1, 72.5, 1], [147.3, 73.0, 1], [306.0, 435.9, 16], [422.5, 601.8, 4], [557.3, 794.5, 2]], "BEB_cross_section_Å²": {"8 eV": 0.0875, "10 eV": 0.484, "12 eV": 0.931, "15 eV": 2.81, "20 eV": 8.24, "30 eV": 16.9, "50 eV": 25.0, "70 eV": 27.2, "100 eV": 27.2, "200 eV": 22.6, "500 eV": 13.8, "1000 eV": 8.57}, "its_peak": {"eV": 83, "Å²": 27.5}, "BEB_rate_coefficient_for_Maxwellian_electrons_m³_per_s": {"kT = 2 eV": {"value": 6.9e-16, "with_the_methods'_highest_and_lowest_ionisation_energies": [6.6e-16, 8.1e-16]}, "kT = 3 eV": {"value": 4.8e-15, "with_the_methods'_highest_and_lowest_ionisation_energies": [4.7e-15, 5.2e-15]}, "kT = 5 eV": {"value": 3.1e-14, "with_the_methods'_highest_and_lowest_ionisation_energies": [3e-14, 3.2e-14]}, "kT = 10 eV": {"value": 1.7e-13, "with_the_methods'_highest_and_lowest_ionisation_energies": [1.7e-13, 1.7e-13]}}, "on_G₀W₀'s_levels": {"G₀W₀_levels_[binding_eV,kinetic_eV,electrons,make-up]": [[7.8, 57.5, 2, "82% N 2p"], [9.1, 109.6, 1, "34% O 2p, 33% N 2p"], [9.7, 88.4, 1, "70% O 2p"], [9.9, 67.7, 1, "64% O 2p"], [10.0, 93.0, 1, "64% O 2p"], [10.4, 88.6, 1, "34% N 2p, 20% Cu 3d"], [10.7, 54.5, 1, "45% O 2p, 27% N 2p"], [10.7, 135.2, 1, "38% Cu 3d, 31% C 2p"], [10.8, 74.8, 1, "27% N 2p, 21% O 2p"], [11.1, 86.9, 1, "45% C 2p, 20% N 2p"], [11.3, 74.9, 1, "28% C 2p, 24% H 1s"], [11.6, 124.7, 1, "36% Cu 3d, 35% C 2p"], [11.9, 125.1, 1, "39% Cu 3d, 35% C 2p"], [12.0, 138.8, 3, "44% Cu 3d, 33% C 2p"], [12.2, 44.8, 1, "59% C 2p, 27% H 1s"], [12.2, 61.8, 1, "47% C 2p"], [12.3, 138.0, 1, "44% Cu 3d, 24% C 2p"], [12.3, 240.3, 1, "88% Cu 3d"], [12.5, 44.0, 1, "59% C 2p, 30% H 1s"], [12.5, 70.0, 2, "44% C 2p, 25% H 1s"], [12.5, 201.2, 1, "71% Cu 3d"], [12.7, 75.3, 1, "38% C 2p, 23% H 1s"], [12.8, 133.3, 1, "44% Cu 3d, 24% C 2p"], [12.9, 51.7, 1, "43% C 2p, 28% H 1s"], [13.0, 46.1, 1, "40% C 2p, 29% H 1s"], [13.3, 139.2, 1, "46% Cu 3d, 27% C 2p"], [13.5, 57.1, 2, "49% C 2p, 30% H 1s"], [13.6, 48.8, 1, "52% C 2p, 31% H 1s"], [13.7, 34.8, 2, "56% C 2p, 35% H 1s"], [13.8, 37.9, 1, "56% C 2p, 34% H 1s"], [14.2, 39.4, 1, "60% C 2p, 29% H 1s"], [14.3, 32.0, 2, "64% C 2p, 26% H 1s"], [14.4, 54.4, 2, "56% C 2p, 24% H 1s"], [14.7, 85.4, 1, "43% C 2p, 24% Cu 3d"], [14.8, 29.7, 1, "58% C 2p, 33% H 1s"], [15.0, 69.0, 1, "43% C 2p"], [15.1, 79.8, 1, "54% O 2p"], [15.2, 104.2, 1, "40% O 2p, 29% Cu 3d"], [15.3, 30.9, 2, "64% C 2p, 24% H 1s"], [15.4, 34.7, 1, "64% C 2p, 23% H 1s"], [15.5, 31.2, 1, "56% C 2p"], [15.5, 43.8, 1, "52% C 2p"], [16.4, 44.2, 2, "52% C 2p"], [16.8, 31.7, 1, "55% C 2p, 23% N 2p"], [16.9, 36.2, 1, "53% C 2p, 25% N 2p"], [17.6, 37.1, 2, "43% C 2p"], [18.9, 40.8, 2, "30% C 2p, 28% H 1s"], [20.3, 41.2, 2, "29% C 2s, 23% N 2p"], [22.4, 35.8, 4, "48% C 2s, 33% H 1s"], [23.6, 44.0, 2, "38% C 2s, 23% C 2p"], [23.7, 38.1, 2, "43% C 2s, 26% H 1s"], [25.1, 38.8, 2, "59% C 2s"], [26.9, 47.2, 2, "34% N 2s, 30% C 2s"], [28.7, 74.2, 2, "76% O 2s"], [29.2, 49.5, 2, "40% N 2s, 34% C 2s"], [80.6, 137.6, 4, "100% Cu 3p", "DFT's"], [82.2, 138.3, 2, "100% Cu 3p", "DFT's"], [125.1, 72.3, 2, "99% Cu 3s", "DFT's"], [280.0, 435.5, 16, "99% C 1s", "DFT's"], [391.7, 601.3, 4, "100% N 1s", "DFT's"], [521.5, 793.9, 2, "100% O 1s", "DFT's"]], "BEB_cross_section_Å²": {"8 eV": 0.0228, "10 eV": 0.387, "12 eV": 1.19, "15 eV": 3.74, "20 eV": 9.77, "30 eV": 19.1, "50 eV": 27.8, "70 eV": 30.4, "100 eV": 30.6, "200 eV": 25.7, "500 eV": 16.0, "1000 eV": 9.92}, "its_peak": {"eV": 86, "Å²": 30.8}, "BEB_rate_coefficient_for_Maxwellian_electrons_m³_per_s": {"kT = 2 eV": 7.6e-16, "kT = 3 eV": 5.7e-15, "kT = 5 eV": 3.6e-14, "kT = 10 eV": 1.9e-13}, "agreement": "Its first level, at 7.79 eV, is 3% above ωB97M-V's vertical ionisation energy. Its peak is 12% above that on Hartree–Fock's levels, and its rate at kT = 3 eV is 18% above theirs."}, "in_ωB97M-V": {"dipole_moment_D": 4.06, "mean_polarisability_Å³": 22.2}, "atoms_in_ωB97X-D3(BJ)_Å": "Cu 0.000 0.000 0.000; O -0.218 0.188 1.760; H 0.486 -0.161 2.317; C -2.779 -2.124 -1.448; C -1.305 -2.541 -1.413; C -1.010 -3.447 -0.220; N -0.431 -1.385 -1.336; C -0.157 -0.537 -2.320; C -0.432 -0.778 -3.780; N 0.378 0.572 -1.834; C 0.812 1.720 -2.608; C 0.522 2.989 -1.809; C 2.300 1.607 -2.957; H -2.993 -1.491 -2.323; H -3.443 -3.002 -1.489; H -3.025 -1.546 -0.542; H -1.076 -3.106 -2.337; H 0.046 -3.756 -0.221; H -1.205 -2.904 0.719; H -1.642 -4.349 -0.240; H -1.269 -0.145 -4.112; H 0.447 -0.514 -4.385; H -0.692 -1.827 -3.972; H 0.235 1.771 -3.551; H 1.064 2.962 -0.849; H 0.840 3.888 -2.359; H -0.553 3.074 -1.589; H 2.639 2.475 -3.546; H 2.899 1.557 -2.033; H 2.502 0.694 -3.538", "run_times": ["ωB97X-D3(BJ) relaxations of a neutral species, with its vibrations, and its single points in four functionals and with spin–orbit coupling, and its ions at that structure, its Hartree–Fock orbitals and its dipole in small fields, in PySCF (30 atoms): 4,240 s on 16 vCPUs (AMD EPYC).", "ωB97X-D3(BJ) single points of a neutral and its cation, with the neutral's Hartree–Fock orbitals and G0W0 levels, in PySCF (30 atoms): 1,083 s on 16 vCPUs (AMD EPYC)."]}